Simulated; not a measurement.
{"formula": "MgHgSe2", "space_group": "I-42d", "property": "piezoelectric response", "method": {"name": "r²SCAN+rVV10, from the Berry phases and stresses of strained cells, the Born charges and the vibrations at Γ, at 0 K, with the response to a field in r²SCAN", "program": "dft", "known_error": "In our tests of r²SCAN on three crystals like wurtzite, d₃₃ was 2 to 20% from the measured one, and a soft crystal's coefficients, or those whose electrons' and atoms' parts largely cancel, can be much further off."}, "notes": ["The coefficients are the independent ones of one domain, in Voigt's notation, with x along a and y in the plane of a and b. e is for a held strain, and d for a free crystal. Both change sign in the inverted crystal.", "The values leave out spin–orbit coupling.", "The remaining notes are on the crystal's structure and ground state.", "The gap in r²SCAN+rVV10 is typically 20 to 30% too narrow, by our tests."], "structure": {"cell": {"a": 6.01, "c": 12.147}, "sites": [["Mg", "4a", 0, 0, 0], ["Hg", "4b", 0, 0, 0.5], ["Se", "8d", 0.2347, 0.25, 0.125]], "relaxed_in": "r²SCAN+rVV10", "starting_structure": "a calculated one from the Alexandria database"}, "values": {"largest_longitudinal_e_C_per_m2": 0.33, "largest_longitudinal_d_pC_per_N": 7.6, "largest_shear_d_pC_per_N": 13.3, "size_of_hydrostatic_d_pC_per_N": 0.0, "largest_longitudinal_g_mV_m_per_N": 65.4, "largest_thickness_coupling_k2_percent": 1.2, "largest_shear_thickness_coupling_k2_percent": 3.4, "largest_clamped_film_e31f_C_per_m2": 0.32, "largest_harvesting_figure_GPa": 0.89, "e_C_per_m2": {"e14": 0.28, "e36": 0.29}, "d_pC_per_N": {"d14": 13.1, "d36": 13.3}, "elastic_constants_GPa": {"C11": 61.6, "C12": 46.1, "C13": 46.5, "C33": 64.4, "C44": 21.8, "C66": 21.8}}, "ground_state": {"method": "r²SCAN+rVV10", "program": "dft", "energy_above_hull_meV_per_atom": 36, "magnetic_order": "none"}, "notes_on_the_results": {"notes": ["The longitudinal e is largest in size along (x, y, z) = (0.58, 0.58, 0.58), at +0.33 C/m². Of that, −0.76 comes from the electrons with the atoms held, and +1.09 from the atoms' shifts.", "A plate's most nearly longitudinal thickness vibration has a coupling k² of up to 1.2%, with the plate's normal along (x, y, z) = (0.59, 0.59, 0.56). Along it, the static permittivity with the cell held is 12.7, and the stiffness against stretching is 81 GPa. A shear thickness vibration's k² is up to 3.4%, with the normal along the lattice's [110]. Its motion is along (x, y, z) = (0.00, 0.00, 1.00), with an e of 0.28 C/m² in size and a stiffness at zero field of 21.8 GPa. The static permittivity along that normal is 11.9.", "In a film that its substrate holds in the plane, the transverse coefficient e₃₁,f, which is the charge on its faces for a stretch in the plane, is up to 0.32 C/m² in size, with the film's normal along (x, y, z) = (0.58, 0.58, 0.57). With that normal, e₃₁,f is −0.32 C/m² for any stretch in the plane. Of the −0.32, +0.73 comes from the electrons with the atoms held, and −1.05 from the atoms' shifts. The harvesting figure e₃₁,f²/ε is up to 0.89 GPa, with the normal along (x, y, z) = (0.58, 0.58, 0.57), where the film's relative permittivity is 12.8.", "In size, the largest longitudinal d is 7.6 pC/N, along (x, y, z) = (0.58, 0.58, 0.58). The largest voltage coefficient g of a plate with electrodes on its faces, which is d over the free crystal's permittivity, both along its normal, is 65.4 mV m/N, along (x, y, z) = (0.59, 0.59, 0.55). The largest shear coefficient of any cut is 13.3 pC/N in size, with the field along c, and the shear in the plane normal to the field. The crystal isn't polar, so an equal pressure on all sides gives no polarisation."]}, "run_times": {"this_property": ["r²SCAN+rVV10 finite-difference Γ-point phonons with their ground state (8 atoms, 5×5×5 k-mesh): 74 s on 16 vCPUs (Intel Xeon).", "r²SCAN DFPT permittivity and Born charges with their ground state (8 atoms, 5×5×5 k-mesh, 8×8×8 k-mesh for the density and further k-points of its own for the field's response): 46 s on 16 vCPUs (Intel Xeon).", "r²SCAN+rVV10 single point with Berry-phase polarisation, 5 runs (8 atoms, 6×6×6 k-mesh): 21 to 44 s each on 4 vCPUs (Intel Xeon), summing to 2.7 min.", "Together these used 43 vCPU-minutes."]}}